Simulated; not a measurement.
{"formula": "HfRh2Au", "space_group": "P4/mmm", "property": "plasma frequency and Fermi velocity", "method": {"name": "r²SCAN", "program": "The DFT code and BoltzTraP2 26.3.1", "known_error": "In our tests on 28 metals, its plasma frequencies missed the measured ones by 13% in the median and were mostly too high, most of all in the magnets Fe and FeSn, at 1.7 and 2.6 times the measured."}, "notes": ["BoltzTraP2 interpolated the bands from 729 irreducible k-points. The sums over the Fermi surface are at 300 K, without spin–orbit coupling. The plasma frequency is Drude's, unscreened. All electrons are taken to have one mean free path λ, which isn't calculated. Correlations that make electrons heavier are left out.", "These are the figures of the magnetic order that is given, and can change much with that order."], "caution": "The crystal's structure or ground state is in some doubt; see the notes after the results.", "values": {"plasma_frequency_eV": 4.22, "rms_fermi_velocity_1e5_m_per_s": 4.05, "resistivity_times_mean_free_path_1e-16_ohm_m2": 12.7, "lowest_plasma_frequency_eV": 3.88, "highest_plasma_frequency_eV": 4.39, "resistivity_times_mean_free_path_along_best_axis_1e-16_ohm_m2": 11.4, "resistivity_times_mean_free_path_along_worst_axis_1e-16_ohm_m2": 16.5, "spin_polarisation_of_current_percent": -24}, "structure": {"cell": {"a": 4.076, "c": 3.801}, "sites": [["Hf", "1a", 0, 0, 0], ["Rh", "2e", 0, 0.5, 0.5], ["Au", "1c", 0.5, 0.5, 0]], "relaxed_in": "r²SCAN", "starting_structure": "a calculated one from the Alexandria database"}, "ground_state": {"method": "r²SCAN", "program": "dft", "energy_above_hull_meV_per_atom": 0, "magnetic_order": "ferromagnetic", "kind_of_order_is_decided_in_this_method": false}, "notes_on_the_results": {"notes": ["The plasma frequency is 4.39 eV in the ab plane and 3.88 along c, with a root mean square of 4.22.", "The resistivity times λ is 11.4 × 10⁻¹⁶ Ω m² in the ab plane and 16.5 along c, with a harmonic mean of 12.7.", "The mean plasma frequency is 2.61 eV for the majority spin and 3.32 eV for the minority spin, which add in squares. In these sums the two spins have 0.21 and 0.45 states per eV and atom, with root-mean-square velocities of 4.39 and 3.87 × 10⁵ m/s. With one relaxation time, the current's spin polarisation is 24%, in favour of the minority spin.", "The remaining notes are on the crystal's structure and ground state.", "The magnetic order is undecided, since the lowest states are too close to rank with confidence. DFT often gives a metal weak moments that the real one lacks, so this one's may not be real."]}, "run_times": {"this_property": ["r²SCAN single point with band energies (4 atoms, 3,072 k-points, bands at 120 k-points, spin-polarised): 30 s on 4 vCPUs (AMD EPYC).", "r²SCAN single point with band energies, 4 runs (4 atoms, 3,072 k-points, spin-polarised): from 15 s (bands at 320 k-points) to 18 s (bands at 729 k-points) on 16 vCPUs (AMD EPYC), summing to 64 s.", "BoltzTraP2, band interpolation and Boltzmann transport, 3 runs (4 atoms): from 12 s (12 bands, 120 irreducible k-points) to 17 s (10 bands, 294 irreducible k-points) on 4 vCPUs (AMD EPYC), summing to 45 s.", "Together these used 22 vCPU-minutes."]}}